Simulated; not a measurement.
{"formula": "Nb5Si3", "space_group": "I4/mcm", "property": "relaxed structure and ground state", "method": {"name": "rev-vdW-DF2", "program": "VASP 6.6.1", "in_general": "The crystal is relaxed with density functional theory in VASP, a plane-wave PAW code, using rev-vdW-DF2, a nonlocal van der Waals functional, with spin. DFT starts from a learned potential's guess (PET-MAD or PET-OMat) where that lies near the starting structure, and from the starting structure too where the guess goes far. A few collinear magnetic orders are tried wherever a moment survives, and the relaxation keeps the starting symmetry unless such an order lowers it. All this is at 0 K, for perfectly ordered crystals, without zero-point energy, spin–orbit coupling or a Hubbard U. VASP gives the energies, forces and stresses, and our own optimiser moves the atoms and the cell, with the stress corrected for the finite cutoff."}, "structure": {"cell": {"a": 6.583, "c": 11.876}, "sites": [["Nb", "4c", 0, 0, 0], ["Nb", "16l", 0.1658, 0.6658, 0.1495], ["Si", "4a", 0, 0, 0.25], ["Si", "8h", 0.3705, 0.8705, 0]], "relaxed_in": "rev-vdW-DF2", "starting_structure": "a measured one from the Crystallography Open Database", "before_relaxation": {"space_group": "I4/mcm", "cell": {"a": 6.57, "c": 11.884}, "sites": [["Nb", "4c", 0, 0, 0], ["Nb", "16l", 0.166, 0.666, 0.15], ["Si", "4a", 0, 0, 0.25], ["Si", "8h", 0.375, 0.875, 0]]}}, "values": {"volume_Å3_per_atom": 16.08, "density_g_per_cm3": 7.08, "formation_energy_eV_per_atom": -0.665, "band_gap_eV": 0.0, "magnetic_order": "none"}, "measured": ["Measured at an unlisted temperature: a = 6.570 Å and c = 11.884 Å (Monatshefte für Chemie 86, 859, 1955; COD 1528784). The relaxed volume is 0.3% larger. In the measured cell, the relaxed fractional coordinates put every atom within 0.05 Å of its measured place. One Si atom's nearest Si in the measured crystal lies at 2.32 Å, and in the relaxed one those two lie 2.41 Å apart. Either the calculation or the measurement may be at fault, since published coordinates are often much less sure than the cell."], "notes_on_the_results": {"notes": ["Relaxed Nb₅Si₃: space group I4/mcm, 16 atoms in the primitive cell, 16.08 Å³ per atom, 7.08 g/cm³", "Neighbours: Nb1 has 6 Si (4 at 2.58 and 2 at 2.97 Å) and 8 Nb at 3.03 Å. Nb2 has 5 Si (1 at 2.60, 2 at 2.64 and 2 at 2.73 Å) and 11 Nb at 2.86 to 3.55 Å. Si1 has 10 Nb (8 at 2.73 and 2 at 2.97 Å). Si2 has 1 Si at 2.41 Å and 8 Nb (2 at 2.58, 2 at 2.60 and 4 at 2.64 Å).", "Formation energy: −0.665 eV per atom, from bcc Nb (space group Im-3m) and Si (space group Fd-3m).", "Magnetism: no moments. No lower state came from starting with parallel spins.", "Band gap (rev-vdW-DF2): none, so it is a metal. The density of states at the Fermi level, averaged over about 0.1 eV, is 0.39 per eV per atom."]}, "run_times": {"this_calculation": ["VASP, rev-vdW-DF2 single point, 4 runs (16 atoms): from 71 s (5×5×5 k-mesh, light settings) to 4.0 min (5×5×5 k-mesh, spin-polarised, light settings) on 32 vCPUs, summing to 9.9 min.", "The learned potential PET-OMat, finite-difference Hessian to precondition DFT's relaxation, 2 runs (16 atoms): 12 to 14 s each on 4 vCPUs (AMD EPYC).", "VASP, rev-vdW-DF2 relaxation, 2 runs (16 atoms, 3 steps): 3.9 min (75 k-points) and 10 min (200 k-points) on 32 vCPUs (Intel Xeon).", "VASP, rev-vdW-DF2 single point with band energies (16 atoms, 200 k-points, bands at 61 k-points): 8.8 min on 32 vCPUs (AMD EPYC).", "Together these used 18 vCPU-hours."]}}